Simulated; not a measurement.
{"formula": "PtCuGa4", "space_group": "P4/mmm", "property": "plasma frequency and Fermi velocity", "method": {"name": "r²SCAN", "program": "The DFT code and BoltzTraP2 26.3.1", "known_error": "In our tests on 28 metals, its plasma frequencies missed the measured ones by 13% in the median and were mostly too high, most of all in the magnets Fe and FeSn, at 1.7 and 2.6 times the measured."}, "notes": ["BoltzTraP2 interpolated the bands from 189 irreducible k-points. The sums over the Fermi surface are at 300 K, without spin–orbit coupling. The plasma frequency is Drude's, unscreened. All electrons are taken to have one mean free path λ, which isn't calculated. Correlations that make electrons heavier are left out."], "structure": {"cell": {"a": 4.153, "c": 5.811}, "sites": [["Pt", "1a", 0, 0, 0], ["Cu", "1d", 0.5, 0.5, 0.5], ["Ga", "4i", 0, 0.5, 0.2583]], "relaxed_in": "r²SCAN", "starting_structure": "a calculated one from the Alexandria database"}, "values": {"plasma_frequency_eV": 7.59, "rms_fermi_velocity_1e5_m_per_s": 10.7, "resistivity_times_mean_free_path_1e-16_ohm_m2": 9.5, "lowest_plasma_frequency_eV": 7.25, "highest_plasma_frequency_eV": 7.76, "resistivity_times_mean_free_path_along_best_axis_1e-16_ohm_m2": 9.1, "resistivity_times_mean_free_path_along_worst_axis_1e-16_ohm_m2": 10.4}, "ground_state": {"method": "r²SCAN", "program": "dft", "energy_above_hull_meV_per_atom": 0, "magnetic_order": "none"}, "notes_on_the_results": {"notes": ["The plasma frequency is 7.76 eV in the ab plane and 7.25 along c, with a root mean square of 7.59. On their own k-mesh, these sums have 0.32 states per eV and atom at the Fermi level.", "The resistivity times λ is 9.10 × 10⁻¹⁶ Ω m² in the ab plane and 10.4 along c, with a harmonic mean of 9.50."]}, "run_times": {"this_property": ["r²SCAN single point with band energies, 3 runs (6 atoms, 490 k-points): from 9 s (bands at 84 k-points) to 15 s (bands at 320 k-points) on 4 vCPUs (AMD EPYC), summing to 38 s.", "BoltzTraP2, band interpolation and Boltzmann transport, 2 runs (6 atoms): 8 s (4 bands, 84 irreducible k-points) and 9 s (6 bands, 189 irreducible k-points) on 4 vCPUs (AMD EPYC).", "Together these used 3.7 vCPU-minutes."]}}